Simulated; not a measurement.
{"formula": "NaAg2NiCl6", "space_group": "P1", "property": "refractive index and optical absorption", "method": {"name": "r²SCAN+U by independent particles, moved to HSE06's gap, without excitons, local fields, phonons or spin–orbit coupling", "program": "dft", "known_error": "We have no test on magnets, and in our tests on 54 other crystals with direct gaps over 1.2 eV, it missed the refractive index measured below the gap by 3% on average."}, "notes": ["HSE06 can hold up moments and open a false gap in a compound that is really a metal, as many with one d electron or a mixed valence are.", "The onsets share the error of HSE06's gap. In our tests on 44 magnetic insulators of 3d metals, HSE06 missed the measured gap, mostly an edge of absorption, by 0.7 eV on average, and was usually too wide.", "The remaining notes are on the crystal's structure and ground state.", "In our tests on five chlorides and bromides, the gap in r²SCAN with a U was up to 1.5 eV too narrow.", "r²SCAN+U can choose the wrong magnetic order, or give one to a crystal that really has none."], "caution": "Some of these results are doubtful; see the notes after them.", "structure": {"cell": {"a": 6.46, "b": 6.47, "c": 7.028, "alpha": 63.62, "beta": 64.89, "gamma": 62.3}, "sites": [["Na", "1a", 0, 0, 0], ["Ag", "1a", 0.1856, 0.187, 0.437], ["Ag", "1a", 0.694, 0.7074, 0.894], ["Ni", "1a", 0.5099, 0.5152, 0.4646], ["Cl", "1a", 0.1344, 0.7666, 0.6738], ["Cl", "1a", 0.3022, 0.5674, 0.2175], ["Cl", "1a", 0.4073, 0.1429, 0.6874], ["Cl", "1a", 0.5898, 0.8846, 0.2072], ["Cl", "1a", 0.7387, 0.4281, 0.7017], ["Cl", "1a", 0.8891, 0.2974, 0.2325]], "relaxed_in": "r²SCAN+U (U = 2.4 eV on Ni)", "starting_structure": "a calculated one from the Alexandria database"}, "values": {"refractive_index_at_long_wavelengths": 3.2, "electronic_permittivity": 10.2, "refractive_index_at_589_nm": 1.81, "refractive_index_at_589_nm_by_polarisation": {"at 56° from c": 1.43, "at 35° from a": 1.91, "at 14° from b": 2.03}, "birefringence_at_long_wavelengths": 1.129, "birefringence_at_589_nm": 0.606, "abbe_number": null, "onset_of_direct_absorption_at_1_per_μm_eV": 0.72, "onset_above_band_gap_eV": 0.09, "onset_of_direct_absorption_at_10_per_μm_eV": 0.75, "direct_absorption_at_589_nm_per_μm": 6.3, "efficiency_of_an_ideal_solar_cell_0.5_μm_thick_by_direct_absorption_percent": 19.6}, "ground_state": {"method": "r²SCAN+U", "program": "dft", "energy_above_hull_meV_per_atom": 40, "magnetic_order": "antiferromagnetic"}, "notes_on_the_results": {"notes": ["Every transition is moved up by 0.54 eV, which makes the least direct gap 0.72 eV, as in HSE06. The band gap in HSE06 is 0.63 eV, and without phonons nothing is absorbed between the two.", "The transition across r²SCAN+U's least direct gap is weak: its Kane energy 2|p|²/m is 0.06 eV, as a mean over polarisations. No transition at that point up to 3.0 eV higher has a mean Kane energy of 1 eV. But absorption is strong just above that gap, so the transition across the least direct gap doesn't describe the edge.", "Up to 8 eV, the mean ε₂, smoothed by 0.1 eV, has peaks of 20 at 0.9 eV, 2.1 at 2.5 eV and 0.87 at 4.5 eV.", "Light of 589 nm lies above the direct gap, so the index there is the real part of a complex one, which we haven't tested and which can change fast with the wavelength. The mean index rises by 0.3332 from 656 to 486 nm, for an Abbe number of 2.4, which doesn't count, since the crystal absorbs at or near those wavelengths.", "Sunlight (AM1.5G) offers 61.3 mA/cm² above the band gap of 0.63 eV, of which a film 500 nm thick on a mirror, with no reflection at its front, absorbs 59.6 by direct transitions. With only the radiative loss of a perfect absorber with that gap, a film's efficiency would be 19.6%. That is as uncertain as the absorption near the edge.", "The shift exceeds the gap that it corrects, so the strength of the absorption near the edge is uncertain. Where that absorption is strong, the index is uncertain too, even at long wavelengths. In a magnet one shift for all transitions is crude, and those within an ion's own shell, which colour many such crystals, are missing."]}, "run_times": {"this_property": ["HSE06 single point with band energies, 5 runs (20 atoms, 18 k-points, spin-polarised): from 1.9 min to 2.6 min (both of those: bands at 10 k-points) on 16 vCPUs (Intel Xeon), summing to 11 min.", "PBEsol+U single point, 2 runs (20 atoms, 12 k-points, spin-polarised): 21 to 23 s each on 4 vCPUs (Intel Xeon).", "PBEsol+U search for the lowest filling of the orbitals (20 atoms, 12 k-points, spin-polarised, light settings): 46 s on 4 vCPUs (Intel Xeon).", "r²SCAN+U single point with independent-particle optics (20 atoms, 240 k-points, 201 bands, k·p interpolation between the k-points, spin-polarised): 7.1 min on 16 vCPUs (Intel Xeon).", "r²SCAN+U single point with independent-particle optics (20 atoms, 240 k-points, 1 k-point for the optics, 35 empty bands, spin-polarised): 4.9 min on 16 vCPUs (Intel Xeon).", "Together these used 6.3 vCPU-hours."]}}